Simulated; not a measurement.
{"formula": "CuInO2", "space_group": "R-3m", "property": "Seebeck coefficient against doping and temperature", "of": {"carriers": "holes"}, "method": {"name": "Boltzmann equation at a constant relaxation time, on r²SCAN's bands with spin–orbit coupling", "program": "The DFT code and BoltzTraP2 26.3.1", "known_error": "In our tests on 18 doped crystals with gaps under 1 eV in r²SCAN, it missed 76 measured coefficients by 24 μV/K in the median, and nine in ten by under 100."}, "notes": ["BoltzTraP2 interpolated the bands from 370 k-points that symmetry leaves distinct, and misses further points near the edges by about 1 meV.", "Each mass is that of one parabolic band with as many holes and the same conductivity or Seebeck coefficient. Those are of the holes alone, and count the undoped crystal's own among them.", "The values without an axis are for grains of all orientations side by side.", "While one sign of carrier conducts, the coefficient depends on how the relaxation time changes with energy, and not on its length. The second set of values has scattering in proportion to the density of states, which in doped crystals missed measurements by more, nearly always falling short, and sometimes had the wrong sign.", "Doping only moves the Fermi level in the static crystal's bands, which is crude at 10²¹ per cm³. Phonon drag and polarons are left out, and whether the crystal can be so doped or so heated isn't calculated.", "The remaining notes are on the crystal's structure and ground state.", "r²SCAN binds monovalent Cu in oxides too weakly against divalent Cu and the metal, by about 0.1 eV for each Cu atom in our test against measurement. So it makes Cu₂O unstable against CuO and Cu, though the real one is stable.", "r²SCAN puts Cu's and Ag's filled d levels too high, so such a compound's gap is typically 0.8 to 1.5 eV too narrow, and can close."], "caution": "Some of these results are doubtful; see the notes after them.", "values": {"net_doping_per_cm3": [1e+18, 1e+19, 1e+20, 1e+21], "seebeck_coefficient_microvolt_per_K": {"300 K": [804, 606, 408, 211], "600 K": [281, 644, 457, 258], "900 K": [-190, 94, 460, 277]}, "seebeck_coefficient_with_scattering_by_density_of_states_microvolt_per_K": {"300 K": [795, 597, 400, 209], "600 K": [-584, 192, 473, 283], "900 K": [-357, -399, 45, 296]}, "seebeck_coefficient_by_axis_microvolt_per_K": {"a": {"300 K": [806, 608, 410, 213], "600 K": [381, 650, 460, 260], "900 K": [-132, 178, 465, 278]}, "c": {"300 K": [778, 579, 381, 181], "600 K": [-292, 563, 418, 217], "900 K": [-366, -307, 362, 255]}}, "conductivity_over_relaxation_time_1e18_per_ohm_m_s": {"300 K": [0.01, 0.1, 1.0, 10], "600 K": [0.019, 0.11, 1.1, 11], "900 K": [0.33, 0.27, 1.1, 11]}, "conductivity_over_relaxation_time_by_axis_1e18_per_ohm_m_s": {"a": {"300 K": [0.014, 0.14, 1.4, 15], "600 K": [0.025, 0.15, 1.5, 15], "900 K": [0.38, 0.33, 1.5, 15]}, "c": {"300 K": [0.0024, 0.024, 0.24, 2.4], "600 K": [0.0086, 0.02, 0.19, 1.9], "900 K": [0.25, 0.14, 0.18, 1.6]}}, "undoped_seebeck_coefficient_microvolt_per_K": {"600 K": -324, "900 K": -212}, "undoped_seebeck_coefficient_with_scattering_by_density_of_states_microvolt_per_K": {"600 K": -526, "900 K": -351}, "undoped_seebeck_coefficient_by_axis_microvolt_per_K": {"a": {"600 K": -256, "900 K": -160}, "c": {"600 K": -520, "900 K": -365}}, "undoped_conductivity_over_relaxation_time_1e18_per_ohm_m_s": {"600 K": 0.025, "900 K": 0.35}, "undoped_conductivity_over_relaxation_time_by_axis_1e18_per_ohm_m_s": {"a": {"600 K": 0.028, "900 K": 0.4}, "c": {"600 K": 0.019, "900 K": 0.27}}, "undoped_carriers_of_each_sign_per_cm3": {"600 K": 3.9e+17, "900 K": 5.6e+18}, "fermi_level_below_the_valence_band_top_eV": {"300 K": [-0.18, -0.12, -0.06, 0.01], "600 K": [-0.4, -0.29, -0.17, -0.04], "900 K": [-0.5, -0.44, -0.28, -0.09]}, "conductivity_mass_in_electron_masses": {"300 K": [2.8, 2.8, 2.8, 2.7], "600 K": [2.6, 2.6, 2.6, 2.6], "900 K": [2.6, 2.6, 2.6, 2.6]}, "seebeck_mass_in_electron_masses": {"300 K": [11, 11, 11, 11], "600 K": [8.2, 8.2, 8.1, 7.8], "900 K": [6.4, 6.4, 6.3, 6.1]}, "highest_power_factor_over_relaxation_time_1e10_W_per_m_K2_s": {"300 K": 46, "600 K": 72, "900 K": 82}, "doping_at_that_power_factor_per_cm3": {"300 K": 1e+21, "600 K": 1e+21, "900 K": 1e+21}, "seebeck_coefficient_at_that_power_factor_microvolt_per_K": {"300 K": 211, "600 K": 258, "900 K": 277}, "gap_of_these_bands_eV": 0.67}, "structure": {"cell": {"a": 3.307, "c": 17.317}, "sites": [["Cu", "3a", 0, 0, 0], ["In", "3b", 0, 0, 0.5], ["O", "6c", 0, 0, 0.1056]], "relaxed_in": "r²SCAN", "starting_structure": "a measured one from the Crystallography Open Database"}, "ground_state": {"method": "r²SCAN", "program": "dft", "energy_above_hull_meV_per_atom": 21, "magnetic_order": "none"}, "notes_on_the_results": {"notes": ["The undoped crystal's own electrons and holes change the coefficient by 10 μV/K or more up to 10¹⁹ per cm³ at 600 K and up to 10²⁰ at 900 K, and the second set's often at heavier doping and lower temperature too. Those values, of which some even have their sign reversed, hang on the gap, and on giving electrons and holes the same relaxation time. r²SCAN usually makes a gap too narrow. HSE06 gives these bands a gap of 1.68 eV.", "The bands have a gap of 0.67 eV, against a gap of 0.68 eV without spin–orbit coupling.", "Within 0.3 eV of their top, the valence bands have maxima at a point near k = (0.27, 0.36, 1) (2 valleys). Here k is in the reciprocal axes of the conventional cell. Valleys with a barrier of under 15 meV between them count as one.", "The undoped values hang on the gap, and the coefficient above all on the assumption that electrons and holes have the same relaxation time. At 300 K the gap is too wide for the sums to give them.", "The highest power factor is sought among the dopings of 10¹⁷ to 10²¹ per cm³ that give the coefficient the carriers' own sign, and leave the Fermi level within 0.5 eV of the gap. At 300, 600 and 900 K it is still rising at one of those limits."]}, "run_times": {"this_property": ["r²SCAN+SOC single point with band energies, 2 runs (4 atoms, 432 k-points): 25 s (bands at 63 k-points) and 26 s (bands at 98 k-points) on 4 vCPUs (AMD EPYC).", "r²SCAN+SOC single point with band energies (4 atoms, 432 k-points, bands at 249 k-points): 13 s on 16 vCPUs (AMD EPYC).", "BoltzTraP2, band interpolation and Boltzmann transport (4 atoms, 5 bands, 370 irreducible k-points): 12 s on 4 vCPUs (Intel Xeon).", "BoltzTraP2, band interpolation and search for valleys (4 atoms, 5 bands, 370 irreducible k-points): 7 s on 4 vCPUs (Intel Xeon).", "Together these used 8.1 vCPU-minutes."]}}